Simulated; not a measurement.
{"material": "amorphous B₀.₇Al₀.₃O₁.₅ on 4H-SiC", "family": "amorphous insulators on GaN and silicon carbide", "design": {"channel": "4H-SiC", "host": "B", "guest": "Al", "share": 0.3, "nitrogen": 0}, "what": "one periodic stack of amorphous B₀.₇Al₀.₃O₁.₅ and 4H-SiC(0001), with two interfaces", "formula": "Al15B35C120H24O87Si120", "method": "Quenched from the melt with the learned potential PET-MAD, and partly relaxed in r²SCAN with the channel's inner planes held. The barriers use this stack's line-up, HSE06 edges for the channel, and dielectric-dependent PBE0 edges for the vibrating glass. The channel is two mirrored halves, whose backs are capped with hydrogen and face each other across a gap.", "check_against_measurements": {"summary": "Barriers for holes were compared with 18 photoemission values from three groups, mostly of simple oxides on GaN. A change of insulator within one group's values was 0.63 eV off, against 1.03 eV for predicting no change, but among the metal oxides alone it was hardly better than predicting no change. Barriers for electrons failed the same check (1.6 eV off, no better than no change), and oxynitrides, the interface's own dipole and the other properties are unchecked.", "properties": {"barrier for holes": {"bar": "missed, with an error in a change of 0.63 eV, where 0.5 was allowed and predicting no change gives 1.03", "least_change_taken_as_resolved": "0.65 eV"}}, "failed": {"barrier for electrons": "an error in a change of 1.63 eV, against a bar of 0.50 and 1.60 for predicting no change"}}, "known_limit": "Against 12 measured cases on GaN and SiC, ten of this method's conduction edges were within about 0.8 eV, as often high as low. MgO's was about 3 eV too low, and that of an oxide of Al and Ti 1.5 eV too high. So a change in the barrier for electrons between insulators was no better than predicting none.", "caveats": ["By our own rule, a cell is partly crystallised if its cations' strongest Bragg peak is over half a perfect crystal's. Glassy ones have 0.15 to 0.4 of it, and some lie between.", "The hybrid's gaps of these glasses can miss those of real films by about 2 eV either way. Silica's is 9.9 eV against a measured 8.9 (Afanas'ev and Stesmans, 2000), and MgO's barriers on GaN are 2.3 eV for holes and 0.1 for electrons, against a measured 1.2 and 2.8 (Supardan and colleagues, 2019)."], "quench_ps": 14.1, "partly_crystallised": false, "strongest_bragg_peak_of_the_cations": 0.183, "barriers_ev": {"electrons": 1.579, "holes": 4.529}, "r2scan_gap_at_one_k_point_ev": 2.753, "largest_force_left_ev_angstrom": 0.392, "structure_from_learned_potential": {"lattice_angstrom": [[9.228, 5.328, 0.0], [-9.228, 5.328, 0.0], [0.0, 0.0, 47.614]], "sites_fractional": [["Si", 0.997, 0.5084, 0.5765], ["Si", 0.1674, 0.84, 0.5753], ["Si", 0.0017, 0.0153, 0.5782], ["Si", 0.1705, 0.3438, 0.5746], ["Si", 0.3319, 0.6664, 0.5745], ["Si", 0.3271, 0.1702, 0.575], ["Si", 0.4998, 0.4959, 0.5738], ["Si", 0.6677, 0.8364, 0.5746], ["Si", 0.4872, 0.0017, 0.578], ["Si", 0.6602, 0.3358, 0.5746], ["Si", 0.8255, 0.6734, 0.5771], ["Si", 0.8291, 0.167, 0.5772], ["C", 0.1658, 0.6705, 0.5623], ["C", 0.3296, 0.0048, 0.5614], ["C", 0.1637, 0.1742, 0.5618], ["C", 0.336, 0.5037, 0.5611], ["C", 0.4981, 0.8381, 0.564], ["C", 0.4954, 0.3312, 0.5602], ["C", 0.6623, 0.6676, 0.5612], ["C", 0.8335, 0.0044, 0.5624], ["C", 0.6614, 0.1668, 0.5641], ["C", 0.8302, 0.5063, 0.5633], ["C", 0.9973, 0.8402, 0.5648], ["C", 0.9983, 0.3391, 0.564], ["Si", 0.1663, 0.6672, 0.5228], ["Si", 0.3333, 0.0011, 0.5226], ["Si", 0.1658, 0.1676, 0.5226], ["Si", 0.3339, 0.5003, 0.522], ["Si", 0.4997, 0.8348, 0.5233], ["Si", 0.499, 0.3324, 0.5218], ["Si", 0.6662, 0.6666, 0.5223], ["Si", 0.8341, 0.001, 0.523], ["Si", 0.6651, 0.1658, 0.5236], ["Si", 0.833, 0.5017, 0.5232], ["Si", 0.9992, 0.835, 0.5238], ["Si", 0.9994, 0.3342, 0.5234], ["C", 0.1667, 0.5, 0.5096], ["C", 0.3333, 0.8333, 0.5096], ["C", 0.1667, 1.0, 0.5096], ["C", 0.3333, 0.3333, 0.5096], ["C", 0.5, 0.6667, 0.5096], ["C", 0.5, 0.1667, 0.5096], ["C", 0.6667, 0.5, 0.5096], ["C", 0.8333, 0.8333, 0.5096], ["C", 0.6667, 1.0, 0.5096], ["C", 0.8333, 0.3333, 0.5096], ["C", 0.0, 0.6667, 0.5096], ["C", 0.0, 0.1667, 0.5096], ["Si", 0.1667, 0.5, 0.4698], ["Si", 0.3333, 0.8333, 0.4698], ["Si", 0.1667, 1.0, 0.4698], ["Si", 0.3333, 0.3333, 0.4698], ["Si", 0.5, 0.6667, 0.4698], ["Si", 0.5, 0.1667, 0.4698], ["Si", 0.6667, 0.5, 0.4698], ["Si", 0.8333, 0.8333, 0.4698], ["Si", 0.6667, 1.0, 0.4698], ["Si", 0.8333, 0.3333, 0.4698], ["Si", 0.0, 0.6667, 0.4698], ["Si", 0.0, 0.1667, 0.4698], ["C", 0.1667, 0.6667, 0.4565], ["C", 0.3333, 0.0, 0.4565], ["C", 0.1667, 0.1667, 0.4565], ["C", 0.3333, 0.5, 0.4565], ["C", 0.5, 0.8333, 0.4565], ["C", 0.5, 0.3333, 0.4565], ["C", 0.6667, 0.6667, 0.4565], ["C", 0.8333, 0.0, 0.4565], ["C", 0.6667, 0.1667, 0.4565], ["C", 0.8333, 0.5, 0.4565], ["C", 0.0, 0.8333, 0.4565], ["C", 0.0, 0.3333, 0.4565], ["Si", 0.1667, 0.6667, 0.4169], ["Si", 0.3333, 0.0, 0.4169], ["Si", 0.1667, 0.1667, 0.4169], ["Si", 0.3333, 0.5, 0.4169], ["Si", 0.5, 0.8333, 0.4169], ["Si", 0.5, 0.3333, 0.4169], ["Si", 0.6667, 0.6667, 0.4169], ["Si", 0.8333, 0.0, 0.4169], ["Si", 0.6667, 0.1667, 0.4169], ["Si", 0.8333, 0.5, 0.4169], ["Si", 0.0, 0.8333, 0.4169], ["Si", 0.0, 0.3333, 0.4169], ["C", 1.0, 0.5, 0.4038], ["C", 0.1667, 0.8333, 0.4038], ["C", 0.0, 0.0, 0.4038], ["C", 0.1667, 0.3333, 0.4038], ["C", 0.3333, 0.6667, 0.4038], ["C", 0.3333, 0.1667, 0.4038], ["C", 0.5, 0.5, 0.4038], ["C", 0.6667, 0.8333, 0.4038], ["C", 0.5, 1.0, 0.4038], ["C", 0.6667, 0.3333, 0.4038], ["C", 0.8333, 0.6667, 0.4038], ["C", 0.8333, 0.1667, 0.4038], ["Si", 1.0, 0.5, 0.364], ["Si", 0.1667, 0.8333, 0.364], ["Si", 0.0, 0.0, 0.364], ["Si", 0.1667, 0.3333, 0.364], ["Si", 0.3333, 0.6667, 0.364], ["Si", 0.3333, 0.1667, 0.364], ["Si", 0.5, 0.5, 0.364], ["Si", 0.6667, 0.8333, 0.364], ["Si", 0.5, 1.0, 0.364], ["Si", 0.6667, 0.3333, 0.364], ["Si", 0.8333, 0.6667, 0.364], ["Si", 0.8333, 0.1667, 0.364], ["C", 0.1667, 0.6667, 0.3508], ["C", 0.3333, 0.0, 0.3508], ["C", 0.1667, 0.1667, 0.3508], ["C", 0.3333, 0.5, 0.3508], ["C", 0.5, 0.8333, 0.3508], ["C", 0.5, 0.3333, 0.3508], ["C", 0.6667, 0.6667, 0.3508], ["C", 0.8333, 0.0, 0.3508], ["C", 0.6667, 0.1667, 0.3508], ["C", 0.8333, 0.5, 0.3508], ["C", 0.0, 0.8333, 0.3508], ["C", 0.0, 0.3333, 0.3508], ["H", 0.1667, 0.6667, 0.3283], ["H", 0.3333, 0.0, 0.3283], ["H", 0.1667, 0.1667, 0.3283], ["H", 0.3333, 0.5, 0.3283], ["H", 0.5, 0.8333, 0.3283], ["H", 0.5, 0.3333, 0.3283], ["H", 0.6667, 0.6667, 0.3283], ["H", 0.8333, 0.0, 0.3283], ["H", 0.6667, 0.1667, 0.3283], ["H", 0.8333, 0.5, 0.3283], ["H", 0.0, 0.8333, 0.3283], ["H", 0.0, 0.3333, 0.3283], ["Si", 0.0024, 0.4991, 0.9997], ["Si", 0.1623, 0.8334, 0.0008], ["Si", 0.0019, 0.005, 0.0011], ["Si", 0.166, 0.3388, 0.9994], ["Si", 0.3337, 0.6681, 0.0012], ["Si", 0.3342, 0.1699, 0.9996], ["Si", 0.5009, 0.5003, 0.9992], ["Si", 0.665, 0.8332, 0.0004], ["Si", 0.4947, 0.9958, 0.999], ["Si", 0.6654, 0.3357, 0.9994], ["Si", 0.8405, 0.6733, 0.9993], ["Si", 0.8319, 0.171, 1.0], ["C", 0.1661, 0.6677, 0.0134], ["C", 0.3314, 0.0, 0.0127], ["C", 0.1682, 0.172, 0.0127], ["C", 0.3345, 0.5017, 0.0132], ["C", 0.4998, 0.8341, 0.0137], ["C", 0.5005, 0.335, 0.014], ["C", 0.6692, 0.6677, 0.0123], ["C", 0.8323, 0.0038, 0.0134], ["C", 0.6636, 0.166, 0.012], ["C", 0.8359, 0.5025, 0.0121], ["C", 0.0005, 0.8379, 0.0145], ["C", 0.9981, 0.3329, 0.0138], ["Si", 0.1663, 0.6667, 0.0529], ["Si", 0.3332, 0.0002, 0.0525], ["Si", 0.1673, 0.1681, 0.0525], ["Si", 0.3337, 0.4999, 0.0527], ["Si", 0.5, 0.8336, 0.053], ["Si", 0.5001, 0.3337, 0.0528], ["Si", 0.6672, 0.6665, 0.0523], ["Si", 0.8331, 0.001, 0.0529], ["Si", 0.6659, 0.1663, 0.0523], ["Si", 0.8337, 0.5006, 0.0522], ["Si", 0.9999, 0.834, 0.0533], ["Si", 0.9994, 0.3328, 0.053], ["C", 0.1667, 0.5, 0.066], ["C", 0.3333, 0.8333, 0.066], ["C", 0.1667, 1.0, 0.066], ["C", 0.3333, 0.3333, 0.066], ["C", 0.5, 0.6667, 0.066], ["C", 0.5, 0.1667, 0.066], ["C", 0.6667, 0.5, 0.066], ["C", 0.8333, 0.8333, 0.066], ["C", 0.6667, 1.0, 0.066], ["C", 0.8333, 0.3333, 0.066], ["C", 0.0, 0.6667, 0.066], ["C", 0.0, 0.1667, 0.066], ["Si", 0.1667, 0.5, 0.1058], ["Si", 0.3333, 0.8333, 0.1058], ["Si", 0.1667, 1.0, 0.1058], ["Si", 0.3333, 0.3333, 0.1058], ["Si", 0.5, 0.6667, 0.1058], ["Si", 0.5, 0.1667, 0.1058], ["Si", 0.6667, 0.5, 0.1058], ["Si", 0.8333, 0.8333, 0.1058], ["Si", 0.6667, 1.0, 0.1058], ["Si", 0.8333, 0.3333, 0.1058], ["Si", 0.0, 0.6667, 0.1058], ["Si", 0.0, 0.1667, 0.1058], ["C", 0.1667, 0.6667, 0.119], ["C", 0.3333, 0.0, 0.119], ["C", 0.1667, 0.1667, 0.119], ["C", 0.3333, 0.5, 0.119], ["C", 0.5, 0.8333, 0.119], ["C", 0.5, 0.3333, 0.119], ["C", 0.6667, 0.6667, 0.119], ["C", 0.8333, 0.0, 0.119], ["C", 0.6667, 0.1667, 0.119], ["C", 0.8333, 0.5, 0.119], ["C", 0.0, 0.8333, 0.119], ["C", 0.0, 0.3333, 0.119], ["Si", 0.1667, 0.6667, 0.1587], ["Si", 0.3333, 0.0, 0.1587], ["Si", 0.1667, 0.1667, 0.1587], ["Si", 0.3333, 0.5, 0.1587], ["Si", 0.5, 0.8333, 0.1587], ["Si", 0.5, 0.3333, 0.1587], ["Si", 0.6667, 0.6667, 0.1587], ["Si", 0.8333, 0.0, 0.1587], ["Si", 0.6667, 0.1667, 0.1587], ["Si", 0.8333, 0.5, 0.1587], ["Si", 0.0, 0.8333, 0.1587], ["Si", 0.0, 0.3333, 0.1587], ["C", 1.0, 0.5, 0.1717], ["C", 0.1667, 0.8333, 0.1717], ["C", 0.0, 0.0, 0.1717], ["C", 0.1667, 0.3333, 0.1717], ["C", 0.3333, 0.6667, 0.1717], ["C", 0.3333, 0.1667, 0.1717], ["C", 0.5, 0.5, 0.1717], ["C", 0.6667, 0.8333, 0.1717], ["C", 0.5, 1.0, 0.1717], ["C", 0.6667, 0.3333, 0.1717], ["C", 0.8333, 0.6667, 0.1717], ["C", 0.8333, 0.1667, 0.1717], ["Si", 1.0, 0.5, 0.2115], ["Si", 0.1667, 0.8333, 0.2115], ["Si", 0.0, 0.0, 0.2115], ["Si", 0.1667, 0.3333, 0.2115], ["Si", 0.3333, 0.6667, 0.2115], ["Si", 0.3333, 0.1667, 0.2115], ["Si", 0.5, 0.5, 0.2115], ["Si", 0.6667, 0.8333, 0.2115], ["Si", 0.5, 1.0, 0.2115], ["Si", 0.6667, 0.3333, 0.2115], ["Si", 0.8333, 0.6667, 0.2115], ["Si", 0.8333, 0.1667, 0.2115], ["C", 0.1667, 0.6667, 0.2248], ["C", 0.3333, 0.0, 0.2248], ["C", 0.1667, 0.1667, 0.2248], ["C", 0.3333, 0.5, 0.2248], ["C", 0.5, 0.8333, 0.2248], ["C", 0.5, 0.3333, 0.2248], ["C", 0.6667, 0.6667, 0.2248], ["C", 0.8333, 0.0, 0.2248], ["C", 0.6667, 0.1667, 0.2248], ["C", 0.8333, 0.5, 0.2248], ["C", 0.0, 0.8333, 0.2248], ["C", 0.0, 0.3333, 0.2248], ["H", 0.1667, 0.6667, 0.2472], ["H", 0.3333, 0.0, 0.2472], ["H", 0.1667, 0.1667, 0.2472], ["H", 0.3333, 0.5, 0.2472], ["H", 0.5, 0.8333, 0.2472], ["H", 0.5, 0.3333, 0.2472], ["H", 0.6667, 0.6667, 0.2472], ["H", 0.8333, 0.0, 0.2472], ["H", 0.6667, 0.1667, 0.2472], ["H", 0.8333, 0.5, 0.2472], ["H", 0.0, 0.8333, 0.2472], ["H", 0.0, 0.3333, 0.2472], ["B", 0.6152, 0.8877, 0.8179], ["O", 0.6427, 0.5719, 0.8946], ["O", 0.551, 0.0705, 0.6863], ["B", 0.0895, 0.4243, 0.9505], ["O", 0.288, 0.9505, 0.6526], ["O", 0.7465, 0.8277, 0.7439], ["O", 0.2866, 0.1385, 0.7975], ["Al", 0.8735, 0.0859, 0.6395], ["O", 0.0241, 0.5795, 0.8871], ["B", 0.0777, 0.1575, 0.7635], ["O", 0.6231, 0.9554, 0.8871], ["B", 0.3251, 0.5075, 0.879], ["Al", 0.8328, 0.9897, 0.9547], ["O", 0.4337, 0.0514, 0.922], ["O", 0.408, 0.8865, 0.7299], ["O", 0.8261, 0.1552, 0.6106], ["Al", 0.4861, 0.1753, 0.8963], ["O", 0.127, 0.8839, 0.8713], ["O", 0.1805, 0.4087, 0.8775], ["B", 0.8614, 0.3586, 0.7964], ["O", 0.0834, 0.6604, 0.6531], ["B", 0.8702, 0.8477, 0.6769], ["B", 0.9695, 0.553, 0.6372], ["O", 0.8557, 0.9417, 0.6606], ["O", 0.4452, 0.9891, 0.6118], ["O", 0.0275, 0.4045, 0.6821], ["B", 0.8887, 0.2748, 0.8466], ["O", 0.6864, 0.8287, 0.6083], ["Al", 0.0624, 0.45, 0.8981], ["B", 0.4124, 0.0107, 0.7385], ["O", 0.7194, 0.9466, 0.8011], ["O", 0.4877, 0.4366, 0.6914], ["O", 0.2393, 0.7392, 0.6946], ["O", 0.4776, 0.9735, 0.9651], ["O", 0.0863, 0.1768, 0.7945], ["O", 0.7453, 0.2327, 0.9183], ["B", 0.7532, 0.2554, 0.89], ["B", 0.896, 0.5235, 0.8199], ["Al", 0.1889, 0.2043, 0.6306], ["B", 0.2029, 0.188, 0.8105], ["Al", 0.1507, 0.8454, 0.6769], ["O", 0.8768, 0.6999, 0.9653], ["O", 0.8928, 0.1666, 0.8345], ["O", 0.3654, 0.9234, 0.8661], ["O", 0.3283, 0.1231, 0.875], ["Al", 0.1719, 0.5869, 0.6717], ["O", 0.5038, 0.3367, 0.9141], ["B", 0.2756, 0.9742, 0.8698], ["B", 0.8761, 0.9468, 0.7423], ["O", 0.598, 0.9246, 0.6552], ["Al", 0.4599, 0.8321, 0.8707], ["O", 0.1391, 0.8245, 0.9666], ["O", 0.5864, 0.5948, 0.7302], ["O", 0.3223, 0.6371, 0.6085], ["O", 0.7331, 0.772, 0.6951], ["O", 0.6275, 0.6739, 0.6469], ["B", 0.7009, 0.7226, 0.623], ["B", 0.5175, 0.4492, 0.8976], ["Al", 0.5944, 0.7768, 0.671], ["O", 0.8501, 0.2482, 0.7831], ["O", 0.6539, 0.3344, 0.9656], ["O", 0.1659, 0.081, 0.7534], ["O", 0.0482, 0.2231, 0.6541], ["B", 0.3087, 0.9354, 0.6253], ["O", 0.7805, 0.1606, 0.6636], ["B", 0.6897, 0.7267, 0.7225], ["O", 0.3555, 0.8049, 0.9264], ["B", 0.4715, 0.4833, 0.7161], ["O", 0.4627, 0.7431, 0.6979], ["O", 0.0018, 0.5288, 0.6103], ["O", 0.8291, 0.1585, 0.9636], ["B", 0.5629, 0.3947, 0.6219], ["O", 0.1556, 0.3586, 0.9656], ["Al", 0.0277, 0.9309, 0.8968], ["O", 0.8858, 0.2949, 0.8756], ["O", 0.3093, 0.1741, 0.6085], ["B", 0.0785, 0.3037, 0.678], ["B", 0.2948, 0.6764, 0.9408], ["Al", 0.5003, 0.3325, 0.9527], ["O", 0.5124, 0.8258, 0.8348], ["O", 0.6411, 0.3434, 0.6082], ["O", 0.0154, 0.4837, 0.9659], ["O", 0.5052, 0.4717, 0.6078], ["O", 0.9747, 0.9659, 0.7218], ["O", 0.3931, 0.4177, 0.8822], ["B", 0.6376, 0.0505, 0.6678], ["B", 0.7163, 0.9435, 0.9035], ["O", 0.346, 0.4271, 0.7316], ["B", 0.44, 0.3581, 0.6665], ["O", 0.5066, 0.1473, 0.7292], ["O", 0.203, 0.3723, 0.6103], ["O", 0.5014, 0.4874, 0.9652], ["O", 0.8665, 0.4889, 0.7917], ["Al", 0.8852, 0.1169, 0.7981], ["O", 0.0757, 0.1057, 0.8913], ["O", 0.0189, 0.842, 0.9267], ["O", 0.8473, 0.4608, 0.6502], ["O", 0.1851, 0.8527, 0.6091], ["O", 0.9917, 0.0072, 0.967], ["O", 0.8707, 0.7639, 0.8806], ["O", 0.9907, 0.3226, 0.9276], ["O", 0.1504, 0.2895, 0.7], ["O", 0.8201, 0.0532, 0.9208], ["O", 0.1941, 0.9643, 0.71], ["B", 0.2659, 0.513, 0.6239], ["O", 0.8849, 0.3808, 0.8281], ["O", 0.7204, 0.3072, 0.7038], ["O", 0.9209, 0.0508, 0.7629], ["O", 0.9688, 0.8075, 0.6773], ["O", 0.1161, 0.2812, 0.7489], ["O", 0.2225, 0.2383, 0.8362], ["O", 0.303, 0.2711, 0.6596], ["O", 0.9292, 0.6361, 0.835], ["Al", 0.8321, 0.3397, 0.6751], ["B", 0.1151, 0.998, 0.7254], ["B", 0.7403, 0.7158, 0.8939], ["B", 0.8458, 0.207, 0.9326], ["Al", 0.9886, 0.6931, 0.8691], ["B", 0.3784, 0.7963, 0.7071], ["O", 0.7166, 0.8145, 0.907], ["O", 0.7954, 0.679, 0.6113], ["Al", 0.2206, 0.2309, 0.8723], ["B", 0.2051, 0.3356, 0.726], ["O", 0.3455, 0.1827, 0.9658], ["O", 0.6412, 0.2463, 0.8756], ["B", 0.597, 0.1799, 0.7061], ["O", 0.1919, 0.5442, 0.9289], ["O", 0.6747, 0.8456, 0.9664], ["O", 0.3341, 0.671, 0.9673], ["O", 0.3954, 0.6496, 0.879], ["O", 0.2645, 0.5225, 0.652], ["B", 0.2719, 0.0775, 0.7717], ["O", 0.0184, 0.0612, 0.6122], ["B", 0.4212, 0.9448, 0.9386], ["O", 0.3396, 0.0074, 0.7635], ["O", 0.5519, 0.3766, 0.6497], ["B", 0.011, 0.7914, 0.9528]]}, "structure_after_r2scan": {"lattice_angstrom": [[9.228, 5.328, 0.0], [-9.228, 5.328, 0.0], [0.0, 0.0, 47.614]], "sites_fractional": [["Si", 0.9987, 0.506, 0.5772], ["Si", 0.1696, 0.8367, 0.5754], ["Si", 0.0008, 0.0089, 0.5778], ["Si", 0.1702, 0.3385, 0.5744], ["Si", 0.332, 0.6616, 0.5748], ["Si", 0.328, 0.1661, 0.5749], ["Si", 0.5002, 0.4925, 0.5736], ["Si", 0.67, 0.8335, 0.5746], ["Si", 0.4905, 0.999, 0.577], ["Si", 0.6615, 0.3329, 0.5745], ["Si", 0.8278, 0.6686, 0.5763], ["Si", 0.8303, 0.1639, 0.5771], ["C", 0.1665, 0.6673, 0.5627], ["C", 0.3308, 0.0018, 0.5613], ["C", 0.1636, 0.1696, 0.562], ["C", 0.3359, 0.4996, 0.5612], ["C", 0.4993, 0.8338, 0.5642], ["C", 0.4962, 0.3282, 0.5603], ["C", 0.6633, 0.6646, 0.5613], ["C", 0.8341, 0.0016, 0.5623], ["C", 0.6635, 0.1649, 0.5639], ["C", 0.8321, 0.5026, 0.5634], ["C", 0.9991, 0.8368, 0.5649], ["C", 0.9991, 0.3368, 0.5645], ["Si", 0.1665, 0.6666, 0.5229], ["Si", 0.3333, 0.0007, 0.5224], ["Si", 0.1657, 0.1669, 0.5226], ["Si", 0.334, 0.4996, 0.5221], ["Si", 0.4998, 0.8336, 0.5233], ["Si", 0.4989, 0.3318, 0.5219], ["Si", 0.666, 0.6659, 0.5223], ["Si", 0.8342, 0.0005, 0.5229], ["Si", 0.6655, 0.1657, 0.5235], ["Si", 0.8334, 0.5008, 0.5232], ["Si", 0.9997, 0.8345, 0.5237], ["Si", 0.9997, 0.334, 0.5235], ["C", 0.1667, 0.5, 0.5096], ["C", 0.3333, 0.8333, 0.5096], ["C", 0.1667, 1.0, 0.5096], ["C", 0.3333, 0.3333, 0.5096], ["C", 0.5, 0.6667, 0.5096], ["C", 0.5, 0.1667, 0.5096], ["C", 0.6667, 0.5, 0.5096], ["C", 0.8333, 0.8333, 0.5096], ["C", 0.6667, 1.0, 0.5096], ["C", 0.8333, 0.3333, 0.5096], ["C", 0.0, 0.6667, 0.5096], ["C", 0.0, 0.1667, 0.5096], ["Si", 0.1667, 0.5, 0.4698], ["Si", 0.3333, 0.8333, 0.4698], ["Si", 0.1667, 1.0, 0.4698], ["Si", 0.3333, 0.3333, 0.4698], ["Si", 0.5, 0.6667, 0.4698], ["Si", 0.5, 0.1667, 0.4698], ["Si", 0.6667, 0.5, 0.4698], ["Si", 0.8333, 0.8333, 0.4698], ["Si", 0.6667, 1.0, 0.4698], ["Si", 0.8333, 0.3333, 0.4698], ["Si", 0.0, 0.6667, 0.4698], ["Si", 0.0, 0.1667, 0.4698], ["C", 0.1667, 0.6667, 0.4565], ["C", 0.3333, 0.0, 0.4565], ["C", 0.1667, 0.1667, 0.4565], ["C", 0.3333, 0.5, 0.4565], ["C", 0.5, 0.8333, 0.4565], ["C", 0.5, 0.3333, 0.4565], ["C", 0.6667, 0.6667, 0.4565], ["C", 0.8333, 0.0, 0.4565], ["C", 0.6667, 0.1667, 0.4565], ["C", 0.8333, 0.5, 0.4565], ["C", 0.0, 0.8333, 0.4565], ["C", 0.0, 0.3333, 0.4565], ["Si", 0.1667, 0.6667, 0.4169], ["Si", 0.3333, 0.0, 0.4169], ["Si", 0.1667, 0.1667, 0.4169], ["Si", 0.3333, 0.5, 0.4169], ["Si", 0.5, 0.8333, 0.4169], ["Si", 0.5, 0.3333, 0.4169], ["Si", 0.6667, 0.6667, 0.4169], ["Si", 0.8333, 0.0, 0.4169], ["Si", 0.6667, 0.1667, 0.4169], ["Si", 0.8333, 0.5, 0.4169], ["Si", 0.0, 0.8333, 0.4169], ["Si", 0.0, 0.3333, 0.4169], ["C", 1.0, 0.5, 0.4038], ["C", 0.1667, 0.8333, 0.4038], ["C", 0.0, 0.0, 0.4038], ["C", 0.1667, 0.3333, 0.4038], ["C", 0.3333, 0.6667, 0.4038], ["C", 0.3333, 0.1667, 0.4038], ["C", 0.5, 0.5, 0.4038], ["C", 0.6667, 0.8333, 0.4038], ["C", 0.5, 1.0, 0.4038], ["C", 0.6667, 0.3333, 0.4038], ["C", 0.8333, 0.6667, 0.4038], ["C", 0.8333, 0.1667, 0.4038], ["Si", 1.0, 0.5, 0.364], ["Si", 0.1667, 0.8333, 0.364], ["Si", 0.0, 0.0, 0.364], ["Si", 0.1667, 0.3333, 0.364], ["Si", 0.3333, 0.6667, 0.364], ["Si", 0.3333, 0.1667, 0.364], ["Si", 0.5, 0.5, 0.364], ["Si", 0.6667, 0.8333, 0.364], ["Si", 0.5, 1.0, 0.364], ["Si", 0.6667, 0.3333, 0.364], ["Si", 0.8333, 0.6667, 0.364], ["Si", 0.8333, 0.1667, 0.364], ["C", 0.1667, 0.6667, 0.3508], ["C", 0.3333, 0.0, 0.3508], ["C", 0.1667, 0.1667, 0.3508], ["C", 0.3333, 0.5, 0.3508], ["C", 0.5, 0.8333, 0.3508], ["C", 0.5, 0.3333, 0.3508], ["C", 0.6667, 0.6667, 0.3508], ["C", 0.8333, 0.0, 0.3508], ["C", 0.6667, 0.1667, 0.3508], ["C", 0.8333, 0.5, 0.3508], ["C", 0.0, 0.8333, 0.3508], ["C", 0.0, 0.3333, 0.3508], ["H", 0.1667, 0.6667, 0.3283], ["H", 0.3333, 0.0, 0.3283], ["H", 0.1667, 0.1667, 0.3283], ["H", 0.3333, 0.5, 0.3283], ["H", 0.5, 0.8333, 0.3283], ["H", 0.5, 0.3333, 0.3283], ["H", 0.6667, 0.6667, 0.3283], ["H", 0.8333, 0.0, 0.3283], ["H", 0.6667, 0.1667, 0.3283], ["H", 0.8333, 0.5, 0.3283], ["H", 0.0, 0.8333, 0.3283], ["H", 0.0, 0.3333, 0.3283], ["Si", 0.0048, 0.4966, 0.9996], ["Si", 0.1626, 0.8303, 0.0006], ["Si", 0.0034, 0.0009, 0.0008], ["Si", 0.1679, 0.3349, 0.0002], ["Si", 0.3348, 0.6655, 0.0017], ["Si", 0.3355, 0.1671, 0.9991], ["Si", 0.5013, 0.4982, 0.9993], ["Si", 0.6646, 0.8292, 0.0002], ["Si", 0.4955, 0.9927, 0.9992], ["Si", 0.6675, 0.3334, 0.9995], ["Si", 0.8401, 0.669, 0.9997], ["Si", 0.833, 0.1683, 0.0001], ["C", 0.1671, 0.6656, 0.0133], ["C", 0.3319, 0.9976, 0.0122], ["C", 0.1694, 0.1683, 0.0125], ["C", 0.3354, 0.4993, 0.0134], ["C", 0.5009, 0.8318, 0.0137], ["C", 0.5015, 0.3327, 0.0137], ["C", 0.6694, 0.665, 0.0122], ["C", 0.8333, 0.001, 0.0128], ["C", 0.6647, 0.1635, 0.0117], ["C", 0.8375, 0.4995, 0.0119], ["C", 0.0008, 0.8347, 0.0144], ["C", 0.999, 0.3302, 0.0136], ["Si", 0.1663, 0.6663, 0.0529], ["Si", 0.333, 0.9996, 0.0524], ["Si", 0.1675, 0.1672, 0.0526], ["Si", 0.334, 0.4995, 0.0529], ["Si", 0.5003, 0.8332, 0.0531], ["Si", 0.5001, 0.3332, 0.0528], ["Si", 0.6671, 0.666, 0.0524], ["Si", 0.8333, 0.0005, 0.0528], ["Si", 0.666, 0.1658, 0.0524], ["Si", 0.8341, 0.5, 0.0523], ["Si", 0.0001, 0.8336, 0.0533], ["Si", 0.9994, 0.3324, 0.0531], ["C", 0.1667, 0.5, 0.066], ["C", 0.3333, 0.8333, 0.066], ["C", 0.1667, 1.0, 0.066], ["C", 0.3333, 0.3333, 0.066], ["C", 0.5, 0.6667, 0.066], ["C", 0.5, 0.1667, 0.066], ["C", 0.6667, 0.5, 0.066], ["C", 0.8333, 0.8333, 0.066], ["C", 0.6667, 1.0, 0.066], ["C", 0.8333, 0.3333, 0.066], ["C", 0.0, 0.6667, 0.066], ["C", 0.0, 0.1667, 0.066], ["Si", 0.1667, 0.5, 0.1058], ["Si", 0.3333, 0.8333, 0.1058], ["Si", 0.1667, 1.0, 0.1058], ["Si", 0.3333, 0.3333, 0.1058], ["Si", 0.5, 0.6667, 0.1058], ["Si", 0.5, 0.1667, 0.1058], ["Si", 0.6667, 0.5, 0.1058], ["Si", 0.8333, 0.8333, 0.1058], ["Si", 0.6667, 1.0, 0.1058], ["Si", 0.8333, 0.3333, 0.1058], ["Si", 0.0, 0.6667, 0.1058], ["Si", 0.0, 0.1667, 0.1058], ["C", 0.1667, 0.6667, 0.119], ["C", 0.3333, 0.0, 0.119], ["C", 0.1667, 0.1667, 0.119], ["C", 0.3333, 0.5, 0.119], ["C", 0.5, 0.8333, 0.119], ["C", 0.5, 0.3333, 0.119], ["C", 0.6667, 0.6667, 0.119], ["C", 0.8333, 0.0, 0.119], ["C", 0.6667, 0.1667, 0.119], ["C", 0.8333, 0.5, 0.119], ["C", 0.0, 0.8333, 0.119], ["C", 0.0, 0.3333, 0.119], ["Si", 0.1667, 0.6667, 0.1587], ["Si", 0.3333, 0.0, 0.1587], ["Si", 0.1667, 0.1667, 0.1587], ["Si", 0.3333, 0.5, 0.1587], ["Si", 0.5, 0.8333, 0.1587], ["Si", 0.5, 0.3333, 0.1587], ["Si", 0.6667, 0.6667, 0.1587], ["Si", 0.8333, 0.0, 0.1587], ["Si", 0.6667, 0.1667, 0.1587], ["Si", 0.8333, 0.5, 0.1587], ["Si", 0.0, 0.8333, 0.1587], ["Si", 0.0, 0.3333, 0.1587], ["C", 1.0, 0.5, 0.1717], ["C", 0.1667, 0.8333, 0.1717], ["C", 0.0, 0.0, 0.1717], ["C", 0.1667, 0.3333, 0.1717], ["C", 0.3333, 0.6667, 0.1717], ["C", 0.3333, 0.1667, 0.1717], ["C", 0.5, 0.5, 0.1717], ["C", 0.6667, 0.8333, 0.1717], ["C", 0.5, 1.0, 0.1717], ["C", 0.6667, 0.3333, 0.1717], ["C", 0.8333, 0.6667, 0.1717], ["C", 0.8333, 0.1667, 0.1717], ["Si", 1.0, 0.5, 0.2115], ["Si", 0.1667, 0.8333, 0.2115], ["Si", 0.0, 0.0, 0.2115], ["Si", 0.1667, 0.3333, 0.2115], ["Si", 0.3333, 0.6667, 0.2115], ["Si", 0.3333, 0.1667, 0.2115], ["Si", 0.5, 0.5, 0.2115], ["Si", 0.6667, 0.8333, 0.2115], ["Si", 0.5, 1.0, 0.2115], ["Si", 0.6667, 0.3333, 0.2115], ["Si", 0.8333, 0.6667, 0.2115], ["Si", 0.8333, 0.1667, 0.2115], ["C", 0.1667, 0.6667, 0.2248], ["C", 0.3333, 0.0, 0.2248], ["C", 0.1667, 0.1667, 0.2248], ["C", 0.3333, 0.5, 0.2248], ["C", 0.5, 0.8333, 0.2248], ["C", 0.5, 0.3333, 0.2248], ["C", 0.6667, 0.6667, 0.2248], ["C", 0.8333, 0.0, 0.2248], ["C", 0.6667, 0.1667, 0.2248], ["C", 0.8333, 0.5, 0.2248], ["C", 0.0, 0.8333, 0.2248], ["C", 0.0, 0.3333, 0.2248], ["H", 0.1667, 0.6667, 0.2472], ["H", 0.3333, 0.0, 0.2472], ["H", 0.1667, 0.1667, 0.2472], ["H", 0.3333, 0.5, 0.2472], ["H", 0.5, 0.8333, 0.2472], ["H", 0.5, 0.3333, 0.2472], ["H", 0.6667, 0.6667, 0.2472], ["H", 0.8333, 0.0, 0.2472], ["H", 0.6667, 0.1667, 0.2472], ["H", 0.8333, 0.5, 0.2472], ["H", 0.0, 0.8333, 0.2472], ["H", 0.0, 0.3333, 0.2472], ["B", 0.6376, 0.8827, 0.8173], ["O", 0.6261, 0.5943, 0.9006], ["O", 0.558, 0.0655, 0.6866], ["B", 0.0979, 0.4185, 0.9513], ["O", 0.3058, 0.9408, 0.6524], ["O", 0.7498, 0.8124, 0.7406], ["O", 0.3053, 0.1018, 0.7987], ["Al", 0.8729, 0.0715, 0.6383], ["O", 0.0506, 0.5617, 0.8849], ["B", 0.1048, 0.1154, 0.7629], ["O", 0.635, 0.9119, 0.8874], ["B", 0.3359, 0.4914, 0.8761], ["Al", 0.8336, 0.9837, 0.9556], ["O", 0.4482, 0.0425, 0.9211], ["O", 0.4409, 0.8623, 0.7316], ["O", 0.8283, 0.149, 0.6105], ["Al", 0.5011, 0.1734, 0.897], ["O", 0.1252, 0.8709, 0.8733], ["O", 0.1925, 0.3881, 0.8763], ["B", 0.9212, 0.3543, 0.7948], ["O", 0.0986, 0.6482, 0.6565], ["B", 0.8754, 0.8307, 0.6766], ["B", 0.9803, 0.5465, 0.6391], ["O", 0.8286, 0.9209, 0.6645], ["O", 0.4523, 0.9878, 0.6107], ["O", 0.0375, 0.3866, 0.6825], ["B", 0.911, 0.2564, 0.8455], ["O", 0.6987, 0.8263, 0.6083], ["Al", 0.0847, 0.4365, 0.8984], ["B", 0.4427, 0.9816, 0.7411], ["O", 0.7432, 0.9281, 0.8006], ["O", 0.4859, 0.3798, 0.695], ["O", 0.2809, 0.7099, 0.6963], ["O", 0.4801, 0.9673, 0.9653], ["O", 0.1015, 0.1302, 0.7942], ["O", 0.7558, 0.2202, 0.917], ["B", 0.7645, 0.2403, 0.8885], ["B", 0.9668, 0.5262, 0.8172], ["Al", 0.1884, 0.1907, 0.6309], ["B", 0.2203, 0.1515, 0.8108], ["Al", 0.1603, 0.8334, 0.6739], ["O", 0.8736, 0.6894, 0.9655], ["O", 0.9116, 0.1459, 0.8333], ["O", 0.36, 0.8957, 0.8671], ["O", 0.3395, 0.1067, 0.876], ["Al", 0.1904, 0.5676, 0.6734], ["O", 0.5224, 0.34, 0.9139], ["B", 0.2779, 0.9554, 0.8718], ["B", 0.889, 0.9156, 0.7408], ["O", 0.5948, 0.926, 0.6516], ["Al", 0.4684, 0.8177, 0.8699], ["O", 0.1366, 0.8183, 0.9662], ["O", 0.5761, 0.5762, 0.7274], ["O", 0.3207, 0.6259, 0.6088], ["O", 0.7638, 0.7281, 0.6945], ["O", 0.6329, 0.6655, 0.6459], ["B", 0.7069, 0.7134, 0.622], ["B", 0.5282, 0.4521, 0.8984], ["Al", 0.6259, 0.7952, 0.6666], ["O", 0.8993, 0.24, 0.7814], ["O", 0.6588, 0.3327, 0.9655], ["O", 0.1755, 0.02, 0.7554], ["O", 0.0447, 0.1991, 0.6549], ["B", 0.3192, 0.9298, 0.6246], ["O", 0.7851, 0.1532, 0.6634], ["B", 0.6928, 0.704, 0.7196], ["O", 0.3675, 0.7962, 0.9262], ["B", 0.4642, 0.4646, 0.7129], ["O", 0.5257, 0.7592, 0.6975], ["O", 0.0067, 0.5297, 0.6115], ["O", 0.8318, 0.1538, 0.9628], ["B", 0.5594, 0.3871, 0.6216], ["O", 0.1596, 0.3501, 0.9662], ["Al", 0.0276, 0.9265, 0.8991], ["O", 0.8937, 0.2715, 0.874], ["O", 0.3094, 0.1662, 0.6086], ["B", 0.0674, 0.2706, 0.6796], ["B", 0.3054, 0.6687, 0.941], ["Al", 0.5063, 0.3331, 0.9533], ["O", 0.5327, 0.8348, 0.8338], ["O", 0.6419, 0.3402, 0.6082], ["O", 0.0233, 0.4797, 0.9656], ["O", 0.5041, 0.4664, 0.6078], ["O", 0.9873, 0.9097, 0.7234], ["O", 0.4107, 0.4076, 0.8798], ["B", 0.6392, 0.0474, 0.6664], ["B", 0.7527, 0.9306, 0.9001], ["O", 0.3242, 0.4366, 0.7188], ["B", 0.4346, 0.3259, 0.668], ["O", 0.5305, 0.1213, 0.7327], ["O", 0.202, 0.3598, 0.6103], ["O", 0.5025, 0.4855, 0.9651], ["O", 0.9474, 0.4918, 0.789], ["Al", 0.9113, 0.0955, 0.7967], ["O", 0.0973, 0.104, 0.8926], ["O", 0.0096, 0.8108, 0.9251], ["O", 0.859, 0.456, 0.6526], ["O", 0.1914, 0.8485, 0.6093], ["O", 0.9927, 0.9978, 0.9665], ["O", 0.8394, 0.6523, 0.8747], ["O", 0.9996, 0.314, 0.9277], ["O", 0.1022, 0.2281, 0.7041], ["O", 0.8298, 0.0326, 0.9204], ["O", 0.2054, 0.9155, 0.71], ["B", 0.2713, 0.5008, 0.6237], ["O", 0.9317, 0.373, 0.8265], ["O", 0.7376, 0.2918, 0.7065], ["O", 0.9456, 0.0312, 0.7596], ["O", 0.996, 0.8314, 0.6699], ["O", 0.1873, 0.248, 0.7503], ["O", 0.2394, 0.212, 0.8356], ["O", 0.2947, 0.2444, 0.6617], ["O", 0.0059, 0.6414, 0.8316], ["Al", 0.8429, 0.3301, 0.6766], ["B", 0.1269, 0.9436, 0.7269], ["B", 0.7587, 0.6896, 0.8896], ["B", 0.8555, 0.2056, 0.9335], ["Al", 0.0116, 0.6747, 0.8681], ["B", 0.4183, 0.7793, 0.7076], ["O", 0.8186, 0.8428, 0.8937], ["O", 0.7988, 0.6688, 0.6106], ["Al", 0.2384, 0.2161, 0.8719], ["B", 0.205, 0.3049, 0.7238], ["O", 0.3502, 0.1809, 0.9652], ["O", 0.6498, 0.2295, 0.8747], ["B", 0.6126, 0.1651, 0.7083], ["O", 0.206, 0.5345, 0.9291], ["O", 0.674, 0.8388, 0.966], ["O", 0.3374, 0.6656, 0.9678], ["O", 0.3984, 0.632, 0.8743], ["O", 0.277, 0.5057, 0.6517], ["B", 0.2895, 0.0327, 0.7735], ["O", 0.0138, 0.0474, 0.6128], ["B", 0.4319, 0.9369, 0.9384], ["O", 0.3648, 0.9702, 0.766], ["O", 0.5439, 0.3622, 0.6494], ["B", 0.0064, 0.7756, 0.9525]]}, "definitions": "The barrier for holes is the channel's valence edge less the insulator's, and that for electrons is the insulator's conduction edge less the channel's. By our own rule, the glass's valence edge passes over one filled level for every 20 anions, which in oxides usually puts it 0.2 to 0.7 eV under the highest, and with nitrogen can put it further. Its conduction edge passes over up to as many empty levels that are spread over fewer than ten atoms.", "run_times": ["r²SCAN and HSE06 on the channel's crystal (8 atoms): 8 s on 16 vCPUs (Intel Xeon).", "melt, quench and vibrations of the glass with PET-MAD, 6 runs (125 atoms): 2,327 to 3,425 s each on 4 vCPUs (AMD EPYC).", "r²SCAN relaxation of the glass in the DFT code, 6 runs (125 atoms): 206 to 721 s each on 16 vCPUs (AMD EPYC, Intel Xeon).", "levels of the glass in the DFT code, once with HSE06 and twice with dielectric-dependent PBE0, 6 runs (125 atoms): 221 to 334 s each on 16 vCPUs (AMD EPYC).", "melt and quench of the insulator on the channel with PET-MAD, 10 runs (305 atoms): 788 to 6,338 s each on 16 vCPUs (AMD EPYC, Intel Xeon).", "r²SCAN relaxation of the stack in the DFT code, 10 runs (401 atoms): 216 to 737 s each on 16 vCPUs (AMD EPYC, Intel Xeon)."]}